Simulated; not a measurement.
{"formula": "Mg2In2Se5", "space_group": "P-3m1", "property": "core-level binding energy in X-ray photoemission", "of": {"line": "In 3d5/2"}, "method": {"name": "HSE06 without the valence electrons' spin–orbit coupling, with a core electron taken out of one atom in a supercell of 81 atoms, and the valence electrons relaxed (ΔSCF)", "program": "dft", "known_error": "In our tests without moments, this calculation in HSE06 put 15 measured lines of elements past Ti too low by 0.4 to 2.8 eV, so only differences between one element's crystals should be set against measurements."}, "notes": ["The hole leaves the supercell charged. The DFT code adds 0.25 eV for its periodic images, with the electrons' permittivity of 6.2 to 6.6 that it gives in r²SCAN.", "Counted from the valence band's top, an energy tells as much of that top as of the atom's charge, and a spectrum that is counted from the Fermi level would lie higher.", "The energies are the calculation's own, with no measured line to set their scale. In the supercell, the DFT code's search for a lower state of the electrons was off. Satellites, vibrations and surfaces are left out."], "caution": "The crystal's structure or ground state is in some doubt; see the notes after the results.", "structure": {"cell": {"a": 4.021, "c": 16.431}, "sites": [["Mg", "2d", "1/3", "2/3", 0.0957], ["In", "2d", "1/3", "2/3", 0.6714], ["Se", "1a", 0, 0, 0], ["Se", "2d", "1/3", "2/3", 0.404], ["Se", "2d", "1/3", "2/3", 0.8233]], "relaxed_in": "r²SCAN+rVV10", "starting_structure": "a calculated one, made by putting other elements into a structure from the Materials Project or the Crystallography Open Database and relaxing it with the learned potential PET-OMat"}, "values": {"binding_energy_from_the_valence_band_top_eV": 441.74, "counted_from": "the valence band's top"}, "ground_state": {"method": "r²SCAN+rVV10", "program": "dft", "energy_above_hull_meV_per_atom": 11, "magnetic_order": "none"}, "notes_on_the_results": {"notes": ["The same calculation in plain r²SCAN gives 444.35 eV. Part of that difference is the core's own, and alike in all of the element's crystals.", "The remaining notes are on the crystal's structure and ground state.", "At its size, the gap in r²SCAN+rVV10 is typically 20 to 40% too narrow, by our tests, and can be under half the real one."]}, "run_times": {"this_property": ["HSE06 single point (9 atoms, 98 k-points): 23 s on 16 vCPUs (AMD EPYC).", "r²SCAN DFPT permittivity and Born charges with their ground state (9 atoms, 225 k-points, further k-points of its own for the field's response): 42 s on 16 vCPUs (AMD EPYC).", "pydefect, image-charge correction: 2 s on 4 vCPUs (AMD EPYC).", "HSE06 ΔSCF core-level binding energy from a ground state and a spin-polarised core-hole run (81 atoms, 9 k-points): 80 min on 32 vCPUs (Intel Xeon).", "r²SCAN+rVV10 single point (9 atoms, 81 k-points): 18 s on 4 vCPUs (AMD EPYC).", "r²SCAN single point (9 atoms, 81 k-points): 31 s on 4 vCPUs (AMD EPYC).", "r²SCAN ΔSCF core-level binding energy from a ground state and a spin-polarised core-hole run (81 atoms, 9 k-points): 6.8 min on 16 vCPUs (AMD EPYC).", "Together these used 45 vCPU-hours."]}}